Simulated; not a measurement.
{"film": "amorphous CaMgSi₂O₆", "guest": "Be", "charge": "+2", "method": "Plane-wave PAW DFT in our DFT code, at Γ, in fixed periodic cells with one added atom of the guest. Many starts were proposed by a learned potential, and r²SCAN found every structure here, with a cutoff of 330 eV, coarse grids and a held total spin. Energies are single points at those structures, with a free spin and the program's search for lower electronic states, in r²SCAN, r²SCAN+rVV10 and PBEsol at 570 eV, and in HSE06 and DD-PBE0 at 510 eV. (The cutoffs are smooth, and the program's warnings quote their upper ends, 10% higher.) Another method may prefer another site, spin or path than r²SCAN's. DD-PBE0 is PBE0 with 1/ε∞ of exact exchange, here 0.38. A full shell with a wide gap was tested for a magnetic state only in r²SCAN. There is no spin–orbit coupling, and no thermal or zero-point term. A cell's highest filled and lowest empty Kohn–Sham levels are given where they lie at the guest, shifted for its images, which can put them outside the gap.", "cells": "The film is modelled by 6 periodic cells, with no surface, which were chosen from 8 for a low energy, a wide gap and few dangling bonds. First the learned potential PET-MAD-S 1.6 quenched them from the melt at a median rate of about 70 K/ps, with springs to keep hot anions from pairing. r²SCAN, in an earlier build of our DFT code, then aged each by keeping whichever of over 100 local disturbances lowered it, and r²SCAN+rVV10 relaxed it to zero stress. This record uses 2 of them.", "check_against_measurements": "This film and charge haven't been checked. In the method's main check, which it missed, singly charged ions' barriers in SiO₂ and As₂Se₃ were about a quarter too low. Six looser comparisons were from 56% too low to 31% too high, and four disputed or doubtful measurements were missed by factors of 2 to 9.", "known_errors": "Cells' barriers scatter by a median 21% of their mean. A missed chain leaves a barrier too high, and a missed site too low. Searched twice as hard from another seed, 11 barriers under 2.8 eV moved by a mean of 7% (37% at worst). Higher ones are usually too high: 11 moved by a mean of 12% (39% at worst), mostly downwards. The RPA, at r²SCAN's structures, differed from 113 full shells' barriers by a mean of 4%, and VASP's r²SCAN from 14 barriers by 1%. In cells four times as large, 9 barriers at charge +1 moved by a mean of 1.4%, and 3 other saddles weren't found again. Real films have rarer and deeper traps, and other defects, than a few small cells do.", "film_alone": {"atoms_in_a_cell": {"Ca": 11, "Mg": 11, "O": 66, "Si": 22}, "density_g_per_cm3": 2.88, "r²SCAN_permittivity_at_Γ_as_a_median_of_three_cells": {"static": 7.91, "optical": 2.63}, "gap_at_Γ_eV": {"r²SCAN": 4.8, "r²SCAN+rVV10": 4.7, "PBEsol": 4.13, "HSE06": 5.9, "DD-PBE0": 7.95}}, "definitions": "A cell's barrier is the highest top on the lowest chain of hops found that takes the guest from its lowest site to a site at least 10 Å away, and counts from the lowest site. The search, in r²SCAN, pulled the guest from the low sites in many directions, ran elastic bands between some of them, converged the saddles that mattered, and relaxed to both sides of each. The other methods were run only at the first site and r²SCAN's one or two highest tops, so they can miss their own highest. It's that atom's own barrier, with no field and no other defect. The charge is the whole cell's, and the barrier has no correction for its images. The film's strain energy is that of its atoms as they stand, with the guest taken away, over the untouched film. Its lasting change compares the last site with the first, each emptied and relaxed. Two of the film's atoms count as bonded up to 0.33 Å over their covalent radii's sum, unless both are Si, Ge, B or P and they share two or more N, O or C neighbours. A bond is listed as broken or made only if their distance also changes by over 0.5 Å, and a metal's contacts with metals, Si or Ge aren't listed.", "this_charge's_mean_energy_over_the_stablest_at_mid-gap_eV": {"r²SCAN": 0.0, "HSE06": 0.0}, "mean_barrier_eV": {"r²SCAN": 3.07, "r²SCAN+rVV10": 3.06, "PBEsol": 2.97, "HSE06": 3.11, "DD-PBE0": 3.16}, "methods_spread_percent_of_r²SCAN's": 6, "methods_agree_on_the_cells'_order": true, "rates": {"about": "log₁₀ of the rate a second of such a move, from each method's mean barrier, with an assumed prefactor of 10¹³ a second, no field, and the film and the charge unchanged. An error of 0.2 eV is 1.5 powers of ten at 400 °C.", "100 °C": {"r²SCAN": -28.5, "r²SCAN+rVV10": -28.3, "PBEsol": -27.1, "HSE06": -29.0, "DD-PBE0": -29.7, "r²SCAN's_slowest_and_fastest_cells": [-34.2, -22.7]}, "400 °C": {"r²SCAN": -10.0, "r²SCAN+rVV10": -9.9, "PBEsol": -9.2, "HSE06": -10.3, "DD-PBE0": -10.7, "r²SCAN's_slowest_and_fastest_cells": [-13.1, -6.8]}}, "by_cell": {"cell 1": {"search": "19 paths that a learned potential proposed, 2034 pulls (40 of them drawing together atoms of the film that had lost a bond) and 38 bands met 688 sites and 210 converged saddles, in 75,902 force calls, of which the last 8,013 gained little or nothing. It had gone on from a lower site that was found after it first ended.", "barrier_eV": {"r²SCAN": 2.65, "r²SCAN+rVV10": 2.64, "PBEsol": 2.59, "HSE06": 2.71, "DD-PBE0": 2.79}, "r²SCAN": {"lowest_site": {"film's_bonds_changed": {"broken": {"Ca–O": 21, "Mg–O": 15, "Si–O": 3}, "made": {"Ca–O": 19, "Mg–O": 15, "Si–O": 3}}, "neighbours_Å": "O 1.55, O 1.61, O 1.71, O 1.77", "guest's_Bader_charge_e": 1.77, "cell's_moment_μB": 0, "film's_strain_energy_eV": 3.54, "atoms_within_3.6_Å_of_the_guest_xyz": "O -1.32 -0.04 -0.82; O 0.34 -1.01 1.20; O 1.27 -0.33 -1.11; O 0.65 1.62 0.30; Si 1.93 1.09 -0.61; Si 0.17 -2.65 1.16; Si -2.62 0.78 -1.34; Ca -0.03 -0.27 -3.12; Mg 1.09 1.83 2.34; O -1.41 0.95 2.68; O -1.09 -3.02 0.22; Mg -0.29 -0.79 3.11; Ca 2.90 -1.55 0.22; O 3.21 0.93 0.35; Mg -2.82 -1.83 -0.07; O -3.29 -0.24 1.05; O 2.28 1.95 -1.96"}, "highest_top": {"distance_from_the_lowest_site_Å": 6.8, "film's_bonds_changed_since_then": {"broken": {"Ca–O": 9, "Mg–O": 6}, "made": {"Ca–O": 8, "Mg–O": 4}}, "neighbours_Å": "O 1.57, O 1.57, O 1.65", "guest's_Bader_charge_e": 1.77, "cell's_moment_μB": 0, "film's_strain_energy_eV": 5.33, "atoms_within_3.6_Å_of_the_guest_xyz": "O 0.37 0.74 1.33; O -1.08 -1.14 -0.06; O 1.22 -0.31 -1.07; O -0.77 0.75 -2.04; Mg 0.09 -2.07 -1.40; Si 0.77 0.74 -2.28; O 1.36 -2.60 0.13; Si -1.83 -2.22 0.86; Ca 2.96 -0.36 0.59; Si 1.41 1.81 2.08; Ca -1.52 1.95 2.00; O -2.65 1.79 0.05; O 1.45 2.18 -1.83; O -1.26 -1.98 2.37; Mg -2.44 1.53 -1.95; O 2.70 1.87 1.16"}, "hops": [{"top_eV": 2.63, "neighbours_at_the_top_Å": "O 1.49, O 1.50", "next_site_eV": 1.03, "neighbours_there_Å": "O 1.57, O 1.58, O 1.68, O 1.73", "guest_moves_Å": 5.5, "film's_largest_move_Å": 2.3, "lesser_sites_passed": 4}, {"top_eV": 1.58, "top_is": "the highest point of a pull or a band, as no saddle converged", "neighbours_at_the_top_Å": "O 1.53, O 1.55, O 1.66, O 1.92", "next_site_eV": 0.9, "neighbours_there_Å": "O 1.58, O 1.58, O 1.70, O 1.71", "guest_moves_Å": 0.0, "film's_largest_move_Å": 0.9, "lesser_sites_passed": 2}, {"top_eV": 2.62, "neighbours_at_the_top_Å": "O 1.55, O 1.55, O 1.64", "next_site_eV": 2.06, "neighbours_there_Å": "O 1.62, O 1.63, O 1.65, O 1.83", "guest_moves_Å": 2.5, "film's_largest_move_Å": 1.5, "lesser_sites_passed": 1}, {"top_eV": 2.65, "neighbours_at_the_top_Å": "O 1.57, O 1.57, O 1.65", "next_site_eV": 0.93, "neighbours_there_Å": "O 1.61, O 1.63, O 1.67, O 1.72, Ca 2.66", "guest_moves_Å": 2.0, "film's_largest_move_Å": 1.6, "lesser_sites_passed": 1}, {"top_eV": 1.39, "neighbours_at_the_top_Å": "O 1.59, O 1.66, O 1.68, O 1.69, Ca 2.75", "next_site_eV": 0.98, "neighbours_there_Å": "O 1.63, O 1.66, O 1.66, O 1.66, Ca 2.73", "guest_moves_Å": 0.1, "film's_largest_move_Å": 1.8}, {"top_eV": 2.47, "neighbours_at_the_top_Å": "O 1.53, O 1.65, O 1.69, O 2.14", "next_site_eV": 1.08, "neighbours_there_Å": "O 1.57, O 1.69, O 1.70, O 1.80", "guest_moves_Å": 3.8, "film's_largest_move_Å": 1.4, "lesser_sites_passed": 3}], "film's_bonds_changed_at_the_end": {"broken": {"Ca–O": 11, "Mg–O": 8}, "made": {"Ca–O": 10, "Mg–O": 5}}, "lasting_change_in_the_film_eV": 0.3}}, "cell 2": {"search": "11 paths that a learned potential proposed, 1285 pulls (78 of them drawing together atoms of the film that had lost a bond) and 15 bands met 478 sites and 129 converged saddles, in 44,683 force calls, of which the last 14,846 gained little or nothing.", "barrier_eV": {"r²SCAN": 3.49, "r²SCAN+rVV10": 3.47, "PBEsol": 3.35, "HSE06": 3.51, "DD-PBE0": 3.54}, "r²SCAN": {"lowest_site": {"film's_bonds_changed": {"broken": {"Ca–O": 10, "Mg–O": 7, "Si–O": 2}, "made": {"Ca–O": 9, "Mg–O": 8, "Si–O": 1}}, "neighbours_Å": "O 1.53, O 1.59, O 1.68, O 1.72", "guest's_Bader_charge_e": 1.76, "cell's_moment_μB": 0, "film's_strain_energy_eV": 3.87, "atoms_within_3.6_Å_of_the_guest_xyz": "O -0.85 -1.06 -0.71; O -0.76 0.56 1.28; O 0.92 0.94 -1.04; O 1.46 -0.76 0.50; Si 2.20 -0.04 -0.81; Si -2.40 0.66 1.16; Si -0.82 -2.67 -0.73; Mg 0.59 0.77 2.81; Si 1.68 -1.62 1.87; O 0.22 -2.15 2.24; O -2.98 0.88 -0.33; Ca -2.05 -0.39 -2.53; O 0.70 -3.23 -0.85; Ca 0.88 3.23 -0.73; O 2.65 -1.11 -1.88; O 3.48 0.79 -0.19"}, "highest_top": {"distance_from_the_lowest_site_Å": 5.5, "film's_bonds_changed_since_then": {"broken": {"Ca–O": 10, "Mg–O": 5, "Si–O": 1}, "made": {"Ca–O": 8, "Mg–O": 5, "Si–O": 2}}, "neighbours_Å": "O 1.51, O 1.53, O 1.74, O 2.17, O 2.19", "guest's_Bader_charge_e": 1.76, "cell's_moment_μB": 0, "highest_filled_level": {"over_the_film's_valence_edge_eV": -0.42, "share_on_the_guest": 0.01}, "film's_strain_energy_eV": 5.03, "atoms_within_3.6_Å_of_the_guest_xyz": "O -0.97 0.67 0.94; O -0.10 -0.51 -1.44; O 1.73 -0.06 0.17; O 0.24 -1.70 1.33; O 0.78 1.69 -1.16; Si 1.51 0.15 -1.59; Si 1.81 -1.33 1.18; Mg -1.05 1.01 -2.18; Si -2.35 -0.11 1.25; O -2.25 -1.71 0.85; Ca 1.14 2.67 0.85; Si -1.06 -2.64 1.51; O 2.03 -1.54 -2.01; O -2.05 2.46 -1.38; O 2.34 -0.73 2.58; Mg -0.87 1.23 3.26"}, "hops": [{"top_eV": 2.55, "top_is": "the highest point of a pull or a band, as no saddle converged", "neighbours_at_the_top_Å": "O 1.57, O 1.59, O 1.92, O 2.00", "next_site_eV": 1.13, "neighbours_there_Å": "O 1.59, O 1.61, O 1.62, O 1.79", "guest_moves_Å": 3.5, "film's_largest_move_Å": 1.7, "lesser_sites_passed": 3}, {"top_eV": 3.49, "neighbours_at_the_top_Å": "O 1.51, O 1.53, O 1.74, O 2.17, O 2.19", "next_site_eV": 1.48, "neighbours_there_Å": "O 1.50, O 1.54, O 1.56", "guest_moves_Å": 5.7, "film's_largest_move_Å": 1.4, "lesser_sites_passed": 12}, {"top_eV": 3.09, "neighbours_at_the_top_Å": "O 1.53, O 1.59, O 1.74", "next_site_eV": 0.86, "neighbours_there_Å": "O 1.52, O 1.55, O 1.56", "guest_moves_Å": 0.8, "film's_largest_move_Å": 1.8, "lesser_sites_passed": 7}, {"top_eV": 3.47, "neighbours_at_the_top_Å": "O 1.62, O 1.62, O 1.62", "next_site_eV": 1.22, "neighbours_there_Å": "O 1.53, O 1.55, O 1.61", "guest_moves_Å": 1.8, "film's_largest_move_Å": 1.8, "lesser_sites_passed": 2}, {"top_eV": 3.11, "top_is": "the highest point of a pull or a band, as no saddle converged", "neighbours_at_the_top_Å": "O 1.52, O 1.58, O 1.58", "next_site_eV": 1.25, "neighbours_there_Å": "O 1.53, O 1.53, O 1.59", "guest_moves_Å": 0.3, "film's_largest_move_Å": 1.7}, {"top_eV": 3.04, "neighbours_at_the_top_Å": "O 1.56, O 1.59, O 1.83, O 1.91", "next_site_eV": 1.08, "neighbours_there_Å": "O 1.59, O 1.61, O 1.62, O 1.86", "guest_moves_Å": 5.3, "film's_largest_move_Å": 3.2, "lesser_sites_passed": 2}], "film's_bonds_changed_at_the_end": {"broken": {"Ca–O": 11, "Mg–O": 2, "Si–O": 1}, "made": {"Ca–O": 11, "Mg–O": 4, "Si–O": 1}}, "lasting_change_in_the_film_eV": -0.2}}}, "run_times": ["further relaxations at one charge, in r²SCAN at the searches' cutoff, in our DFT code, 2 runs (111 atoms): 72 to 88 s each on one H100.", "a stretch of the search for hops, in r²SCAN at the searches' cutoff, in our DFT code, 10 runs (111 atoms): 307 to 4,225 s each on one H100.", "searches for saddles and their ends with a learned potential, and not DFT, 6 runs (111 atoms): 390 to 614 s each on one shared H100.", "saddles from proposed paths, in r²SCAN at the searches' cutoff, in our DFT code, 3 runs (111 atoms): 109 to 213 s each on one H100.", "relaxations of the film with the guest taken out, in r²SCAN at the searches' cutoff, in our DFT code, 3 runs (110 atoms): 241 to 315 s each on 4 vCPUs (AMD EPYC 9755).", "single points in r²SCAN, with the search for lower states, in our DFT code, 9 runs (110 to 111 atoms): 129 to 382 s each on 8 vCPUs (AMD EPYC 9755).", "bands that could complete a lower chain, in r²SCAN at the searches' cutoff, in our DFT code (111 atoms): 36 s on one H100.", "single points in r²SCAN, then r²SCAN+rVV10, then PBEsol, with the search for lower states, in our DFT code, 6 runs (111 atoms): 84 to 116 s each on 8 vCPUs (AMD EPYC 9755).", "single points in HSE06, then DD-PBE0, with the search for lower states, in our DFT code, 6 runs (111 atoms): 15 to 25 s each on one H100."]}